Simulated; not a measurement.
{"formula": "Zn", "space_group": "P6_3/mmc", "property": "relaxed structure and ground state", "method": {"name": "vdW-DF2", "program": "VASP 6.6.1", "in_general": "The crystal is relaxed with density functional theory in VASP, a plane-wave PAW code, using vdW-DF2, a nonlocal van der Waals functional, with spin. DFT starts from a learned potential's guess (PET-MAD or PET-OMat) where that lies near the starting structure, and from the starting structure too where the guess goes far. A few collinear magnetic orders are tried wherever a moment survives, and the relaxation keeps the starting symmetry unless such an order lowers it. All this is at 0 K, for perfectly ordered crystals, without zero-point energy, spin–orbit coupling or a Hubbard U. VASP gives the energies, forces and stresses, and our own optimiser moves the atoms and the cell, with the stress corrected for the finite cutoff."}, "values": {"volume_Å3_per_atom": 19.61, "density_g_per_cm3": 5.53, "formation_energy_eV_per_atom": 0.0, "band_gap_eV": 0.0, "magnetic_order": "none"}, "structure": {"cell": {"a": 2.678, "c": 6.318}, "sites": [["Zn", "2c", "1/3", "2/3", 0.25]], "relaxed_in": "vdW-DF2", "starting_structure": "a measured one from the Crystallography Open Database", "before_relaxation": {"space_group": "P6_3/mmc", "cell": {"a": 2.665, "c": 4.947}, "sites": [["Zn", "2c", "1/3", "2/3", 0.25]]}}, "measured": ["Measured at an unlisted temperature: a = 2.665 Å and c = 4.947 Å (Wyckoff, Crystal Structures, volume 1, 1963; COD 9008522). The relaxed volume is 29.0% larger."], "notes_on_the_results": {"notes": ["Relaxed Zn: space group P6_3/mmc, 2 atoms in the primitive cell, 19.61 Å³ per atom, 5.53 g/cm³", "Neighbours: Zn has 6 Zn at 2.68 Å.", "The strongest bonds, judged by their lengths, form layers, and the shortest contact between those is Zn–Zn at 3.52 Å.", "DFT ends in this structure both from the starting structure and from a learned potential's guess.", "Formation energy: 0.000 eV per atom, from hcp Zn (space group P6_3/mmc).", "Magnetism: no moments. No lower state came from starting with parallel spins.", "Band gap (vdW-DF2): none, so it is a metal. The density of states at the Fermi level, averaged over about 0.1 eV, is 0.28 per eV per atom."]}, "run_times": {"this_calculation": ["VASP, vdW-DF2 single point, 4 runs (2 atoms, light settings): from 10 s (1,176 k-points) to 17 s (1,176 k-points, spin-polarised) on 16 vCPUs, summing to 52 s.", "The learned potential PET-OMat, finite-difference Hessian to precondition DFT's relaxation, 5 runs (2 atoms): 8 to 9 s each on 4 vCPUs (AMD EPYC), summing to 42 s.", "VASP, vdW-DF2 relaxation, 5 runs (2 atoms): from 34 s (605 k-points, 3 steps) to 99 s (726 k-points, 11 steps) on 16 vCPUs, summing to 6.0 min.", "VASP, vdW-DF2 single point with band energies (2 atoms, 1,575 k-points, bands at 238 k-points): 23 s on 16 vCPUs (Intel Xeon).", "Together these used 2.0 vCPU-hours."]}}